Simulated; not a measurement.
{"formula": "Cs2SiH6", "space_group": "P-3m1", "property": "effective masses", "method": {"name": "r²SCAN without spin–orbit coupling or phonons, as the bare bands' conductivity masses, averaged over each edge's carriers at 300 K", "program": "The DFT code and BoltzTraP2 26.3.1", "known_error": "In our tests against HSE06 with spin–orbit coupling, r²SCAN's mean masses were 8% off for the electrons of 12 semiconductors and 13% off for the holes of nine, which were mostly too light."}, "notes": ["A carrier's mass is the harmonic mean over directions.", "The distance to the next band is the least at one k-point, among the states within 0.1 eV of the edge.", "Coordinates of k are in the reciprocal axes of the conventional cell.", "The remaining notes are on the crystal's structure and ground state.", "The gap in r²SCAN is typically 20 to 30% too narrow, by our tests."], "caution": "Some of these results are doubtful; see the notes after them.", "structure": {"cell": {"a": 5.831, "c": 4.907}, "sites": [["Cs", "2d", "1/3", "2/3", 0.2758], ["Si", "1a", 0, 0, 0], ["H", "6i", 0.1314, 0.8686, 0.8145]], "relaxed_in": "r²SCAN", "starting_structure": "a calculated one from the Alexandria database"}, "values": {"electron_mass_mₑ": 0.42, "electron_masses_by_direction_mₑ": {"in the ab plane": 0.4, "along c": 0.46}, "electron_density_of_states_mass_mₑ": 0.42, "effective_density_of_conduction_states_at_300_K_per_cm3": 6.7e+18, "conduction_bottom_at": "Γ", "distance_to_the_next_conduction_band_eV": 1.37, "hole_mass_mₑ": 1.8, "hole_masses_by_direction_mₑ": {"in the ab plane": 1.9, "along c": 1.6}, "hole_density_of_states_mass_mₑ": 6.1, "effective_density_of_valence_states_at_300_K_per_cm3": 3.7e+20, "valence_top_at": "near k = (0.37, 0, 0.06)", "distance_to_the_next_valence_band_eV": 0.0}, "ground_state": {"method": "r²SCAN", "program": "dft", "energy_above_hull_meV_per_atom": 26, "magnetic_order": "none"}, "notes_on_the_results": {"notes": ["HSE06 puts the valence top at M, so the holes' masses may differ from these.", "The remaining notes are on the crystal's structure and ground state.", "The crystal lies 26 meV per atom above another structure of this formula, one built by analogy with a form of Cs₂PtH₆, in space group Fm-3m."]}, "run_times": {"this_property": ["r²SCAN single point with band energies, 3 runs (9 atoms, 80 k-points): from 5 s (bands at 1 k-point) to 7 s (bands at 133 k-points) on 4 vCPUs (Intel Xeon), summing to 19 s.", "r²SCAN single point with band energies, 3 runs (9 atoms, 80 k-points): from 5 s (bands at 205 k-points) to 7 s (bands at 320 k-points) on 16 vCPUs (Intel Xeon), summing to 17 s.", "BoltzTraP2, band interpolation and Boltzmann transport (9 atoms, 3 bands, 351 irreducible k-points): 8 s on 4 vCPUs (AMD EPYC).", "Together these used 6.3 vCPU-minutes."]}}